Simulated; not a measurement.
{"formula": "Ce3Si2", "space_group": "P4/mbm", "property": "a calculation that gave no result", "of": {"calculation": "a swap", "settings": {"elements": "metals"}}, "method": {"name": "a swap, for the crystal as relaxed in r²SCAN", "program": "dft"}, "notes": ["The remaining notes are on the crystal's structure and ground state.", "r²SCAN leaves the 4f electron of trivalent Ce at the Fermi level, which can make an insulator a metal. A partly filled 4f shell has several states in r²SCAN, and a calculation can end in one that is up to 0.1 eV per atom above the lowest.", "r²SCAN can give a metal moments that are too large, or that the real one lacks, and can choose the wrong order."], "caution": "Some of these results are doubtful; see the notes after them.", "structure": {"cell": {"a": 7.793, "c": 4.241}, "sites": [["Ce", "2a", 0, 0, 0], ["Ce", "4h", 0.178, 0.678, 0.5], ["Si", "4g", 0.3893, 0.8893, 0]], "relaxed_in": "r²SCAN", "starting_structure": "a calculated one from the Materials Project"}, "ground_state": {"method": "r²SCAN", "program": "dft", "energy_above_hull_meV_per_atom": 17, "magnetic_order": "ferrimagnetic", "kind_of_order_is_decided_in_this_method": false}, "notes_on_the_results": {"notes": ["Those differ slightly, which adds to the error of any difference between the runs, and can by itself fail a check.", "It was stopped before it finished.", "The remaining notes are on the crystal's structure and ground state.", "The magnetic order is undecided, since the lowest states are too close to rank with confidence.", "In its magnetic order, a distortion strains the crystal by up to 0.3% and shifts atoms by up to 0.02 Å, which is averaged out in the structure that is given."]}, "run_times": {"this_calculation": ["The learned potential PET-OMat, relaxations of a supercell with an antisite pair (60 atoms, 32 defect positions): 99 s on 16 vCPUs (Intel Xeon).", "r²SCAN relaxation in a fixed cell, 19 runs (60 atoms, 16 k-points, spin-polarised): from 10 min (7 steps) to 1.9 h (31 steps) on 16 vCPUs, summing to 12 h.", "r²SCAN relaxation in a fixed cell, with its SCF unconverged, 17 runs (60 atoms, 16 k-points, spin-polarised): 21 to 71 min each on 16 vCPUs, summing to 11 h.", "r²SCAN single point, with its SCF unconverged, 6 runs (spin-polarised): from 3.3 min (20 atoms, 48 k-points) to 61 min (60 atoms, 16 k-points) on 16 vCPUs, summing to 3.2 h.", "r²SCAN single point, 14 runs (60 atoms, 16 k-points, spin-polarised): 5.1 to 26 min each on 16 vCPUs, summing to 2.5 h.", "r²SCAN relaxation in a fixed cell, out of memory, 5 runs (60 atoms, 16 k-points, spin-polarised): 1 to 3 s each on 32 vCPUs, summing to 7 s.", "r²SCAN relaxation in a fixed cell, 3 runs (60 atoms, 16 k-points, spin-polarised): from 2.6 h (7 steps) to 3.5 h (5 steps) on 32 vCPUs, summing to 9.5 h.", "r²SCAN single point, 4 runs (spin-polarised): from 24 min (20 atoms, 288 k-points) to 3.0 h (60 atoms, 16 k-points) on 32 vCPUs, summing to 9.0 h.", "r²SCAN single point (20 atoms, 48 k-points, spin-polarised): 9.2 min on 16 vCPUs (AMD EPYC).", "Together these used 1039 vCPU-hours."]}}